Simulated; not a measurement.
{"material": "amorphous Tm₀.₇La₀.₃O₁.₅ on GaN", "family": "amorphous insulators on GaN and silicon carbide", "design": {"channel": "GaN", "host": "Tm", "guest": "La", "share": 0.3, "nitrogen": 0}, "what": "one periodic stack of amorphous Tm₀.₇La₀.₃O₁.₅ and GaN(0001), with two interfaces", "formula": "Ga120La12Tm28H18N120O69", "method": "Quenched from the melt with the learned potential PET-MAD, and partly relaxed in r²SCAN (our DFT code) with the channel's inner planes held. The barriers use this stack's line-up, HSE06 edges for the channel, and dielectric-dependent PBE0 edges for the vibrating glass. The channel is two mirrored halves, whose backs are capped with hydrogen and face each other across a gap.", "check_against_measurements": {"summary": "Barriers for holes were compared with 18 photoemission values from three groups, mostly of simple oxides on GaN. A change of insulator within one group's values was 0.63 eV off, against 1.03 eV for predicting no change, but among the metal oxides alone it was hardly better than predicting no change. Barriers for electrons failed the same check (1.6 eV off, no better than no change), and oxynitrides, the interface's own dipole and the other properties are unchecked.", "properties": {"barrier for holes": {"bar": "missed, with an error in a change of 0.63 eV, where 0.5 was allowed and predicting no change gives 1.03", "least_change_taken_as_resolved": "0.65 eV"}}, "failed": {"barrier for electrons": "an error in a change of 1.63 eV, against a bar of 0.50 and 1.60 for predicting no change"}}, "known_limit": "Against 12 measured cases on GaN and SiC, ten of this method's conduction edges were within about 0.8 eV, as often high as low. MgO's was about 3 eV too low, and that of an oxide of Al and Ti 1.5 eV too high. So a change in the barrier for electrons between insulators was no better than predicting none. Where our DFT code holds a lanthanide's 4f shell in the core, it uses pslibrary's PAW files with an added f projector. That projector was set by agreement with VASP, so a repeat in VASP isn't wholly independent.", "caveats": ["The learned potential treated Tm as Lu. DFT has Tm with its 4f shell in the core, so the edges leave out any 4f levels.", "By our own rule, a cell is partly crystallised if its cations' strongest Bragg peak is over half a perfect crystal's. Glassy ones have 0.15 to 0.4 of it, and some lie between.", "The hybrid's gaps of these glasses can miss those of real films by about 2 eV either way. Silica's is 9.9 eV against a measured 8.9 (Afanas'ev and Stesmans, 2000), and MgO's barriers on GaN are 2.3 eV for holes and 0.1 for electrons, against a measured 1.2 and 2.8 (Supardan and colleagues, 2019)."], "quench_ps": 13.8, "partly_crystallised": false, "strongest_bragg_peak_of_the_cations": 0.4, "barriers_ev": {"electrons": 2.011, "holes": 0.285}, "r2scan_gap_at_one_k_point_ev": 1.927, "largest_force_left_ev_angstrom": 0.141, "structure_from_learned_potential": {"lattice_angstrom": [[9.567, 5.524, 0.0], [-9.567, 5.524, 0.0], [0.0, 0.0, 45.973]], "sites_fractional": [["Ga", 0.0032, 0.5008, 0.6089], ["Ga", 0.1691, 0.8348, 0.6102], ["Ga", 0.007, 0.006, 0.6123], ["Ga", 0.1764, 0.3325, 0.6084], ["Ga", 0.334, 0.6714, 0.6093], ["Ga", 0.3376, 0.1681, 0.6124], ["Ga", 0.5015, 0.5092, 0.6137], ["Ga", 0.6715, 0.8341, 0.5993], ["Ga", 0.4996, 0.0048, 0.6132], ["Ga", 0.6679, 0.3466, 0.6121], ["Ga", 0.8409, 0.6733, 0.6123], ["Ga", 0.8346, 0.1718, 0.6024], ["N", 0.1682, 0.6677, 0.5951], ["N", 0.3375, 0.0016, 0.5966], ["N", 0.1711, 0.1645, 0.5959], ["N", 0.3384, 0.5074, 0.5959], ["N", 0.5052, 0.8403, 0.5968], ["N", 0.4992, 0.3411, 0.5975], ["N", 0.6732, 0.6679, 0.5958], ["N", 0.838, 0.0051, 0.5958], ["N", 0.6667, 0.173, 0.598], ["N", 0.8375, 0.5052, 0.5968], ["N", 0.0027, 0.839, 0.5968], ["N", 0.0057, 0.3334, 0.5955], ["Ga", 0.1667, 0.6672, 0.5533], ["Ga", 0.3331, 0.0005, 0.5543], ["Ga", 0.168, 0.1657, 0.5539], ["Ga", 0.3351, 0.5013, 0.5538], ["Ga", 0.4973, 0.8342, 0.5529], ["Ga", 0.4987, 0.334, 0.5549], ["Ga", 0.6671, 0.6622, 0.5529], ["Ga", 0.837, 0.0018, 0.5517], ["Ga", 0.6637, 0.1675, 0.5537], ["Ga", 0.8335, 0.5007, 0.5542], ["Ga", 0.0002, 0.8336, 0.5544], ["Ga", 0.0032, 0.3358, 0.5525], ["N", 0.0, 0.5, 0.5399], ["N", 0.1667, 0.8333, 0.5399], ["N", 0.0, 0.0, 0.5399], ["N", 0.1667, 0.3333, 0.5399], ["N", 0.3333, 0.6667, 0.5399], ["N", 0.3333, 0.1667, 0.5399], ["N", 0.5, 0.5, 0.5399], ["N", 0.6667, 0.8333, 0.5399], ["N", 0.5, 0.0, 0.5399], ["N", 0.6667, 0.3333, 0.5399], ["N", 0.8333, 0.6667, 0.5399], ["N", 0.8333, 0.1667, 0.5399], ["Ga", 0.0, 0.5, 0.4973], ["Ga", 0.1667, 0.8333, 0.4973], ["Ga", 0.0, 0.0, 0.4973], ["Ga", 0.1667, 0.3333, 0.4973], ["Ga", 0.3333, 0.6667, 0.4973], ["Ga", 0.3333, 0.1667, 0.4973], ["Ga", 0.5, 0.5, 0.4973], ["Ga", 0.6667, 0.8333, 0.4973], ["Ga", 0.5, 0.0, 0.4973], ["Ga", 0.6667, 0.3333, 0.4973], ["Ga", 0.8333, 0.6667, 0.4973], ["Ga", 0.8333, 0.1667, 0.4973], ["N", 0.1667, 0.6667, 0.4834], ["N", 0.3333, 1.0, 0.4834], ["N", 0.1667, 0.1667, 0.4834], ["N", 0.3333, 0.5, 0.4834], ["N", 0.5, 0.8333, 0.4834], ["N", 0.5, 0.3333, 0.4834], ["N", 0.6667, 0.6667, 0.4834], ["N", 0.8333, 1.0, 0.4834], ["N", 0.6667, 0.1667, 0.4834], ["N", 0.8333, 0.5, 0.4834], ["N", 0.0, 0.8333, 0.4834], ["N", 1.0, 0.3333, 0.4834], ["Ga", 0.1667, 0.6667, 0.4408], ["Ga", 0.3333, 1.0, 0.4408], ["Ga", 0.1667, 0.1667, 0.4408], ["Ga", 0.3333, 0.5, 0.4408], ["Ga", 0.5, 0.8333, 0.4408], ["Ga", 0.5, 0.3333, 0.4408], ["Ga", 0.6667, 0.6667, 0.4408], ["Ga", 0.8333, 1.0, 0.4408], ["Ga", 0.6667, 0.1667, 0.4408], ["Ga", 0.8333, 0.5, 0.4408], ["Ga", 0.0, 0.8333, 0.4408], ["Ga", 1.0, 0.3333, 0.4408], ["N", 0.0, 0.5, 0.4269], ["N", 0.1667, 0.8333, 0.4269], ["N", 0.0, 0.0, 0.4269], ["N", 0.1667, 0.3333, 0.4269], ["N", 0.3333, 0.6667, 0.4269], ["N", 0.3333, 0.1667, 0.4269], ["N", 0.5, 0.5, 0.4269], ["N", 0.6667, 0.8333, 0.4269], ["N", 0.5, 0.0, 0.4269], ["N", 0.6667, 0.3333, 0.4269], ["N", 0.8333, 0.6667, 0.4269], ["N", 0.8333, 0.1667, 0.4269], ["Ga", 0.0, 0.5, 0.3843], ["Ga", 0.1667, 0.8333, 0.3843], ["Ga", 0.0, 0.0, 0.3843], ["Ga", 0.1667, 0.3333, 0.3843], ["Ga", 0.3333, 0.6667, 0.3843], ["Ga", 0.3333, 0.1667, 0.3843], ["Ga", 0.5, 0.5, 0.3843], ["Ga", 0.6667, 0.8333, 0.3843], ["Ga", 0.5, 0.0, 0.3843], ["Ga", 0.6667, 0.3333, 0.3843], ["Ga", 0.8333, 0.6667, 0.3843], ["Ga", 0.8333, 0.1667, 0.3843], ["N", 0.1667, 0.6667, 0.3704], ["N", 0.3333, 1.0, 0.3704], ["N", 0.1667, 0.1667, 0.3704], ["N", 0.3333, 0.5, 0.3704], ["N", 0.5, 0.8333, 0.3704], ["N", 0.5, 0.3333, 0.3704], ["N", 0.6667, 0.6667, 0.3704], ["N", 0.8333, 1.0, 0.3704], ["N", 0.6667, 0.1667, 0.3704], ["N", 0.8333, 0.5, 0.3704], ["N", 0.0, 0.8333, 0.3704], ["N", 1.0, 0.3333, 0.3704], ["H", 0.3333, 1.0, 0.3482], ["H", 0.1667, 0.1667, 0.3482], ["H", 0.3333, 0.5, 0.3482], ["H", 0.5, 0.8333, 0.3482], ["H", 0.6667, 0.6667, 0.3482], ["H", 0.6667, 0.1667, 0.3482], ["H", 0.8333, 0.5, 0.3482], ["H", 0.0, 0.8333, 0.3482], ["H", 1.0, 0.3333, 0.3482], ["Ga", 0.9976, 0.4988, 0.9987], ["Ga", 0.1664, 0.8238, 0.9997], ["Ga", 0.0049, 0.9912, 0.0011], ["Ga", 0.1536, 0.3169, 0.9971], ["Ga", 0.3323, 0.657, 0.9964], ["Ga", 0.3356, 0.1688, 0.0017], ["Ga", 0.4982, 0.4945, 0.9982], ["Ga", 0.6694, 0.8423, 0.0001], ["Ga", 0.4867, 0.9899, 0.0013], ["Ga", 0.6616, 0.3293, 0.9994], ["Ga", 0.8263, 0.6599, 0.013], ["Ga", 0.8267, 0.168, 0.9987], ["N", 0.1686, 0.6598, 0.0132], ["N", 0.3239, 0.995, 0.0149], ["N", 0.1646, 0.1608, 0.0145], ["N", 0.3266, 0.4877, 0.0114], ["N", 0.4952, 0.8252, 0.0136], ["N", 0.5021, 0.3355, 0.015], ["N", 0.6619, 0.6686, 0.0138], ["N", 0.8399, 0.0049, 0.0131], ["N", 0.6583, 0.1601, 0.0135], ["N", 0.8302, 0.4936, 0.0151], ["N", 0.9998, 0.8241, 0.0156], ["N", 0.9946, 0.3313, 0.0128], ["Ga", 0.1677, 0.6656, 0.0558], ["Ga", 0.3323, 0.9997, 0.0569], ["Ga", 0.167, 0.1673, 0.0566], ["Ga", 0.3315, 0.4981, 0.0549], ["Ga", 0.4982, 0.8315, 0.0562], ["Ga", 0.5006, 0.3341, 0.0568], ["Ga", 0.6616, 0.6668, 0.0577], ["Ga", 0.8346, 0.0016, 0.0561], ["Ga", 0.6658, 0.1655, 0.0562], ["Ga", 0.8335, 0.4951, 0.058], ["Ga", 0.0039, 0.8359, 0.0583], ["Ga", 0.9999, 0.3329, 0.0557], ["N", 0.0, 0.5, 0.0704], ["N", 0.1667, 0.8333, 0.0704], ["N", 0.0, 0.0, 0.0704], ["N", 0.1667, 0.3333, 0.0704], ["N", 0.3333, 0.6667, 0.0704], ["N", 0.3333, 0.1667, 0.0704], ["N", 0.5, 0.5, 0.0704], ["N", 0.6667, 0.8333, 0.0704], ["N", 0.5, 0.0, 0.0704], ["N", 0.6667, 0.3333, 0.0704], ["N", 0.8333, 0.6667, 0.0704], ["N", 0.8333, 0.1667, 0.0704], ["Ga", 0.0, 0.5, 0.113], ["Ga", 0.1667, 0.8333, 0.113], ["Ga", 0.0, 0.0, 0.113], ["Ga", 0.1667, 0.3333, 0.113], ["Ga", 0.3333, 0.6667, 0.113], ["Ga", 0.3333, 0.1667, 0.113], ["Ga", 0.5, 0.5, 0.113], ["Ga", 0.6667, 0.8333, 0.113], ["Ga", 0.5, 0.0, 0.113], ["Ga", 0.6667, 0.3333, 0.113], ["Ga", 0.8333, 0.6667, 0.113], ["Ga", 0.8333, 0.1667, 0.113], ["N", 0.1667, 0.6667, 0.1269], ["N", 0.3333, 1.0, 0.1269], ["N", 0.1667, 0.1667, 0.1269], ["N", 0.3333, 0.5, 0.1269], ["N", 0.5, 0.8333, 0.1269], ["N", 0.5, 0.3333, 0.1269], ["N", 0.6667, 0.6667, 0.1269], ["N", 0.8333, 1.0, 0.1269], ["N", 0.6667, 0.1667, 0.1269], ["N", 0.8333, 0.5, 0.1269], ["N", 0.0, 0.8333, 0.1269], ["N", 1.0, 0.3333, 0.1269], ["Ga", 0.1667, 0.6667, 0.1695], ["Ga", 0.3333, 1.0, 0.1695], ["Ga", 0.1667, 0.1667, 0.1695], ["Ga", 0.3333, 0.5, 0.1695], ["Ga", 0.5, 0.8333, 0.1695], ["Ga", 0.5, 0.3333, 0.1695], ["Ga", 0.6667, 0.6667, 0.1695], ["Ga", 0.8333, 1.0, 0.1695], ["Ga", 0.6667, 0.1667, 0.1695], ["Ga", 0.8333, 0.5, 0.1695], ["Ga", 0.0, 0.8333, 0.1695], ["Ga", 1.0, 0.3333, 0.1695], ["N", 0.0, 0.5, 0.1834], ["N", 0.1667, 0.8333, 0.1834], ["N", 0.0, 0.0, 0.1834], ["N", 0.1667, 0.3333, 0.1834], ["N", 0.3333, 0.6667, 0.1834], ["N", 0.3333, 0.1667, 0.1834], ["N", 0.5, 0.5, 0.1834], ["N", 0.6667, 0.8333, 0.1834], ["N", 0.5, 0.0, 0.1834], ["N", 0.6667, 0.3333, 0.1834], ["N", 0.8333, 0.6667, 0.1834], ["N", 0.8333, 0.1667, 0.1834], ["Ga", 0.0, 0.5, 0.226], ["Ga", 0.1667, 0.8333, 0.226], ["Ga", 0.0, 0.0, 0.226], ["Ga", 0.1667, 0.3333, 0.226], ["Ga", 0.3333, 0.6667, 0.226], ["Ga", 0.3333, 0.1667, 0.226], ["Ga", 0.5, 0.5, 0.226], ["Ga", 0.6667, 0.8333, 0.226], ["Ga", 0.5, 0.0, 0.226], ["Ga", 0.6667, 0.3333, 0.226], ["Ga", 0.8333, 0.6667, 0.226], ["Ga", 0.8333, 0.1667, 0.226], ["N", 0.1667, 0.6667, 0.2399], ["N", 0.3333, 1.0, 0.2399], ["N", 0.1667, 0.1667, 0.2399], ["N", 0.3333, 0.5, 0.2399], ["N", 0.5, 0.8333, 0.2399], ["N", 0.5, 0.3333, 0.2399], ["N", 0.6667, 0.6667, 0.2399], ["N", 0.8333, 1.0, 0.2399], ["N", 0.6667, 0.1667, 0.2399], ["N", 0.8333, 0.5, 0.2399], ["N", 0.0, 0.8333, 0.2399], ["N", 1.0, 0.3333, 0.2399], ["H", 0.3333, 1.0, 0.2621], ["H", 0.1667, 0.1667, 0.2621], ["H", 0.3333, 0.5, 0.2621], ["H", 0.5, 0.8333, 0.2621], ["H", 0.6667, 0.6667, 0.2621], ["H", 0.6667, 0.1667, 0.2621], ["H", 0.8333, 0.5, 0.2621], ["H", 0.0, 0.8333, 0.2621], ["H", 1.0, 0.3333, 0.2621], ["O", 0.0783, 0.8234, 0.7024], ["Tm", 0.5144, 0.0829, 0.8694], ["O", 0.697, 0.2067, 0.7105], ["Tm", 0.3022, 0.8531, 0.6833], ["O", 0.181, 0.6361, 0.6998], ["Tm", 0.995, 0.6292, 0.6756], ["O", 0.9458, 0.0716, 0.8987], ["O", 0.255, 0.1971, 0.7436], ["O", 0.36, 0.1941, 0.9627], ["O", 0.9766, 0.8103, 0.8521], ["O", 0.1312, 0.3533, 0.7036], ["O", 0.4813, 0.4396, 0.7978], ["Tm", 0.16, 0.9811, 0.7371], ["O", 0.8617, 0.5288, 0.7821], ["O", 0.1582, 0.8078, 0.6489], ["O", 0.6595, 0.7438, 0.8591], ["Tm", 0.7846, 0.6508, 0.8759], ["Tm", 0.1889, 0.4939, 0.6675], ["O", 0.5769, 0.8669, 0.9058], ["O", 0.8071, 0.7913, 0.7903], ["O", 0.8026, 0.1647, 0.9573], ["Tm", 0.9321, 0.8723, 0.6831], ["O", 0.0824, 0.3071, 0.8033], ["O", 0.7438, 0.1598, 0.8849], ["O", 0.4456, 0.9703, 0.7891], ["Tm", 0.9183, 0.0594, 0.9434], ["O", 0.2822, 0.977, 0.8659], ["O", 0.5024, 0.1859, 0.8325], ["La", 0.2807, 0.0102, 0.9336], ["O", 0.7852, 0.2632, 0.8127], ["O", 0.516, 0.1363, 0.9151], ["O", 0.0042, 0.0268, 0.7171], ["O", 0.6585, 0.3662, 0.6509], ["Tm", 0.6693, 0.0323, 0.807], ["La", 0.9868, 0.0567, 0.7917], ["Tm", 0.535, 0.1968, 0.6779], ["O", 0.0019, 0.9448, 0.9617], ["O", 0.3325, 0.6361, 0.956], ["Tm", 0.3007, 0.0145, 0.8141], ["O", 0.1442, 0.7971, 0.9594], ["La", 0.5727, 0.8121, 0.6677], ["Tm", 0.606, 0.0208, 0.9361], ["O", 0.4923, 0.8511, 0.7085], ["O", 0.6856, 0.8828, 0.9606], ["O", 0.5471, 0.9267, 0.8473], ["O", 0.5603, 0.7979, 0.79], ["Tm", 0.9432, 0.7211, 0.8066], ["O", 0.3589, 0.0291, 0.7118], ["Tm", 0.1659, 0.6393, 0.9312], ["Tm", 0.1241, 0.7327, 0.8635], ["Tm", 0.4549, 0.3792, 0.7496], ["O", 0.9642, 0.3884, 0.7462], ["O", 0.9997, 0.6849, 0.9057], ["Tm", 0.2786, 0.3693, 0.822], ["O", 0.5863, 0.2807, 0.7632], ["O", 0.8517, 0.0502, 0.8323], ["O", 0.7692, 0.7533, 0.9162], ["La", 0.8285, 0.3576, 0.9226], ["O", 0.6633, 0.5509, 0.7368], ["O", 0.0157, 0.526, 0.8395], ["O", 0.4387, 0.9597, 0.9626], ["O", 0.0127, 0.479, 0.6483], ["La", 0.2259, 0.3691, 0.9154], ["O", 0.6755, 0.3497, 0.9602], ["O", 0.2782, 0.7311, 0.8917], ["O", 0.1977, 0.1383, 0.8211], ["O", 0.8498, 0.6845, 0.6525], ["Tm", 0.9946, 0.4427, 0.7932], ["O", 0.5322, 0.5783, 0.651], ["La", 0.1294, 0.0708, 0.8694], ["O", 0.3463, 0.1496, 0.6517], ["O", 0.7027, 0.4616, 0.9034], ["La", 0.9595, 0.3059, 0.8557], ["La", 0.5362, 0.046, 0.7429], ["O", 0.2969, 0.2057, 0.9066], ["Tm", 0.6113, 0.6588, 0.8161], ["O", 0.7729, 0.0571, 0.7625], ["La", 0.8945, 0.6973, 0.9459], ["Tm", 0.6526, 0.3637, 0.8084], ["Tm", 0.5201, 0.3418, 0.9309], ["La", 0.8995, 0.1899, 0.7209], ["O", 0.1737, 0.31, 0.8636], ["O", 0.197, 0.7934, 0.82], ["O", 0.5327, 0.5127, 0.9585], ["Tm", 0.2046, 0.5248, 0.7357], ["O", 0.4787, 0.3372, 0.6999], ["O", 0.4347, 0.5554, 0.901], ["O", 0.8224, 0.51, 0.6995], ["O", 0.0969, 0.253, 0.9593], ["Tm", 0.7771, 0.4294, 0.7409], ["La", 0.2344, 0.2159, 0.6868], ["Tm", 0.6537, 0.534, 0.6838], ["O", 0.7178, 0.7678, 0.6957], ["O", 0.2119, 0.3378, 0.6471], ["Tm", 0.5616, 0.694, 0.9343], ["O", 0.5054, 0.9982, 0.6535], ["O", 0.0565, 0.4354, 0.9057], ["Tm", 0.3511, 0.7452, 0.8035], ["O", 0.3444, 0.6914, 0.6497], ["O", 0.9796, 0.5147, 0.9593], ["O", 0.7358, 0.5633, 0.8318], ["O", 0.3805, 0.5987, 0.8313], ["La", 0.6373, 0.7421, 0.7459], ["O", 0.1045, 0.9199, 0.7808], ["Tm", 0.7487, 0.9602, 0.8737], ["O", 0.9901, 0.0228, 0.6511], ["O", 0.4073, 0.5485, 0.7392], ["O", 0.1984, 0.6002, 0.7767], ["Tm", 0.4422, 0.7097, 0.8723]]}, "structure_after_r2scan": {"lattice_angstrom": [[9.567, 5.524, 0.0], [-9.567, 5.524, 0.0], [0.0, 0.0, 45.973]], "sites_fractional": [["Ga", 0.0038, 0.5004, 0.6092], ["Ga", 0.1676, 0.8345, 0.61], ["Ga", 0.0046, 0.0055, 0.612], ["Ga", 0.1749, 0.3311, 0.609], ["Ga", 0.3335, 0.6723, 0.6094], ["Ga", 0.3362, 0.1674, 0.6129], ["Ga", 0.4995, 0.5084, 0.6141], ["Ga", 0.67, 0.8327, 0.5998], ["Ga", 0.4995, 0.0057, 0.613], ["Ga", 0.6674, 0.3472, 0.6123], ["Ga", 0.8403, 0.6729, 0.6126], ["Ga", 0.8345, 0.1718, 0.6031], ["N", 0.1676, 0.6676, 0.5949], ["N", 0.3368, 0.0015, 0.5965], ["N", 0.1702, 0.164, 0.5959], ["N", 0.3366, 0.5069, 0.5961], ["N", 0.5046, 0.8406, 0.5965], ["N", 0.4979, 0.3406, 0.5975], ["N", 0.6719, 0.6667, 0.5959], ["N", 0.8356, 0.0044, 0.5954], ["N", 0.6671, 0.174, 0.5978], ["N", 0.8381, 0.5054, 0.5969], ["N", 0.0011, 0.8388, 0.5966], ["N", 0.0053, 0.3328, 0.5955], ["Ga", 0.1666, 0.6672, 0.5535], ["Ga", 0.333, 0.0006, 0.5546], ["Ga", 0.168, 0.1658, 0.5542], ["Ga", 0.3348, 0.5012, 0.5542], ["Ga", 0.4973, 0.8344, 0.5532], ["Ga", 0.4983, 0.334, 0.5553], ["Ga", 0.6671, 0.662, 0.5533], ["Ga", 0.8367, 0.0018, 0.552], ["Ga", 0.6638, 0.1678, 0.5541], ["Ga", 0.8337, 0.5008, 0.5546], ["Ga", 0.0, 0.8336, 0.5546], ["Ga", 0.0031, 0.3356, 0.5529], ["N", 0.0, 0.5, 0.5399], ["N", 0.1667, 0.8333, 0.5399], ["N", 0.0, 0.0, 0.5399], ["N", 0.1667, 0.3333, 0.5399], ["N", 0.3333, 0.6667, 0.5399], ["N", 0.3333, 0.1667, 0.5399], ["N", 0.5, 0.5, 0.5399], ["N", 0.6667, 0.8333, 0.5399], ["N", 0.5, 0.0, 0.5399], ["N", 0.6667, 0.3333, 0.5399], ["N", 0.8333, 0.6667, 0.5399], ["N", 0.8333, 0.1667, 0.5399], ["Ga", 0.0, 0.5, 0.4973], ["Ga", 0.1667, 0.8333, 0.4973], ["Ga", 0.0, 0.0, 0.4973], ["Ga", 0.1667, 0.3333, 0.4973], ["Ga", 0.3333, 0.6667, 0.4973], ["Ga", 0.3333, 0.1667, 0.4973], ["Ga", 0.5, 0.5, 0.4973], ["Ga", 0.6667, 0.8333, 0.4973], ["Ga", 0.5, 0.0, 0.4973], ["Ga", 0.6667, 0.3333, 0.4973], ["Ga", 0.8333, 0.6667, 0.4973], ["Ga", 0.8333, 0.1667, 0.4973], ["N", 0.1667, 0.6667, 0.4834], ["N", 0.3333, 1.0, 0.4834], ["N", 0.1667, 0.1667, 0.4834], ["N", 0.3333, 0.5, 0.4834], ["N", 0.5, 0.8333, 0.4834], ["N", 0.5, 0.3333, 0.4834], ["N", 0.6667, 0.6667, 0.4834], ["N", 0.8333, 1.0, 0.4834], ["N", 0.6667, 0.1667, 0.4834], ["N", 0.8333, 0.5, 0.4834], ["N", 0.0, 0.8333, 0.4834], ["N", 1.0, 0.3333, 0.4834], ["Ga", 0.1667, 0.6667, 0.4408], ["Ga", 0.3333, 1.0, 0.4408], ["Ga", 0.1667, 0.1667, 0.4408], ["Ga", 0.3333, 0.5, 0.4408], ["Ga", 0.5, 0.8333, 0.4408], ["Ga", 0.5, 0.3333, 0.4408], ["Ga", 0.6667, 0.6667, 0.4408], ["Ga", 0.8333, 1.0, 0.4408], ["Ga", 0.6667, 0.1667, 0.4408], ["Ga", 0.8333, 0.5, 0.4408], ["Ga", 0.0, 0.8333, 0.4408], ["Ga", 1.0, 0.3333, 0.4408], ["N", 0.0, 0.5, 0.4269], ["N", 0.1667, 0.8333, 0.4269], ["N", 0.0, 0.0, 0.4269], ["N", 0.1667, 0.3333, 0.4269], ["N", 0.3333, 0.6667, 0.4269], ["N", 0.3333, 0.1667, 0.4269], ["N", 0.5, 0.5, 0.4269], ["N", 0.6667, 0.8333, 0.4269], ["N", 0.5, 0.0, 0.4269], ["N", 0.6667, 0.3333, 0.4269], ["N", 0.8333, 0.6667, 0.4269], ["N", 0.8333, 0.1667, 0.4269], ["Ga", 0.0, 0.5, 0.3843], ["Ga", 0.1667, 0.8333, 0.3843], ["Ga", 0.0, 0.0, 0.3843], ["Ga", 0.1667, 0.3333, 0.3843], ["Ga", 0.3333, 0.6667, 0.3843], ["Ga", 0.3333, 0.1667, 0.3843], ["Ga", 0.5, 0.5, 0.3843], ["Ga", 0.6667, 0.8333, 0.3843], ["Ga", 0.5, 0.0, 0.3843], ["Ga", 0.6667, 0.3333, 0.3843], ["Ga", 0.8333, 0.6667, 0.3843], ["Ga", 0.8333, 0.1667, 0.3843], ["N", 0.1667, 0.6667, 0.3704], ["N", 0.3333, 1.0, 0.3704], ["N", 0.1667, 0.1667, 0.3704], ["N", 0.3333, 0.5, 0.3704], ["N", 0.5, 0.8333, 0.3704], ["N", 0.5, 0.3333, 0.3704], ["N", 0.6667, 0.6667, 0.3704], ["N", 0.8333, 1.0, 0.3704], ["N", 0.6667, 0.1667, 0.3704], ["N", 0.8333, 0.5, 0.3704], ["N", 0.0, 0.8333, 0.3704], ["N", 1.0, 0.3333, 0.3704], ["H", 0.3333, 1.0, 0.3482], ["H", 0.1667, 0.1667, 0.3482], ["H", 0.3333, 0.5, 0.3482], ["H", 0.5, 0.8333, 0.3482], ["H", 0.6667, 0.6667, 0.3482], ["H", 0.6667, 0.1667, 0.3482], ["H", 0.8333, 0.5, 0.3482], ["H", 0.0, 0.8333, 0.3482], ["H", 1.0, 0.3333, 0.3482], ["Ga", 0.9969, 0.4988, 0.999], ["Ga", 0.1657, 0.8245, 0.9995], ["Ga", 0.0046, 0.9927, 0.0011], ["Ga", 0.1535, 0.3171, 0.9968], ["Ga", 0.3318, 0.6576, 0.9967], ["Ga", 0.3359, 0.1706, 0.0014], ["Ga", 0.4992, 0.4961, 0.9987], ["Ga", 0.6694, 0.8443, 0.0002], ["Ga", 0.4867, 0.9912, 0.0007], ["Ga", 0.6611, 0.3309, 0.9992], ["Ga", 0.8273, 0.6618, 0.0128], ["Ga", 0.8271, 0.1693, 0.9984], ["N", 0.1682, 0.6606, 0.0134], ["N", 0.324, 0.9962, 0.0147], ["N", 0.1648, 0.1619, 0.0146], ["N", 0.3266, 0.4882, 0.0116], ["N", 0.495, 0.8266, 0.0138], ["N", 0.5023, 0.3366, 0.0154], ["N", 0.6631, 0.6709, 0.0143], ["N", 0.8399, 0.0064, 0.0134], ["N", 0.6585, 0.1614, 0.0134], ["N", 0.8301, 0.495, 0.0153], ["N", 0.0003, 0.8259, 0.0159], ["N", 0.9951, 0.3319, 0.0129], ["Ga", 0.1677, 0.6659, 0.0556], ["Ga", 0.3322, 0.9999, 0.0565], ["Ga", 0.1671, 0.1675, 0.0563], ["Ga", 0.3312, 0.4979, 0.0547], ["Ga", 0.498, 0.8318, 0.0559], ["Ga", 0.5005, 0.334, 0.0567], ["Ga", 0.6618, 0.6671, 0.0575], ["Ga", 0.8347, 0.002, 0.0559], ["Ga", 0.6656, 0.1656, 0.0558], ["Ga", 0.8332, 0.4953, 0.0577], ["Ga", 0.0039, 0.836, 0.0581], ["Ga", 0.9999, 0.3328, 0.0554], ["N", 0.0, 0.5, 0.0704], ["N", 0.1667, 0.8333, 0.0704], ["N", 0.0, 0.0, 0.0704], ["N", 0.1667, 0.3333, 0.0704], ["N", 0.3333, 0.6667, 0.0704], ["N", 0.3333, 0.1667, 0.0704], ["N", 0.5, 0.5, 0.0704], ["N", 0.6667, 0.8333, 0.0704], ["N", 0.5, 0.0, 0.0704], ["N", 0.6667, 0.3333, 0.0704], ["N", 0.8333, 0.6667, 0.0704], ["N", 0.8333, 0.1667, 0.0704], ["Ga", 0.0, 0.5, 0.113], ["Ga", 0.1667, 0.8333, 0.113], ["Ga", 0.0, 0.0, 0.113], ["Ga", 0.1667, 0.3333, 0.113], ["Ga", 0.3333, 0.6667, 0.113], ["Ga", 0.3333, 0.1667, 0.113], ["Ga", 0.5, 0.5, 0.113], ["Ga", 0.6667, 0.8333, 0.113], ["Ga", 0.5, 0.0, 0.113], ["Ga", 0.6667, 0.3333, 0.113], ["Ga", 0.8333, 0.6667, 0.113], ["Ga", 0.8333, 0.1667, 0.113], ["N", 0.1667, 0.6667, 0.1269], ["N", 0.3333, 1.0, 0.1269], ["N", 0.1667, 0.1667, 0.1269], ["N", 0.3333, 0.5, 0.1269], ["N", 0.5, 0.8333, 0.1269], ["N", 0.5, 0.3333, 0.1269], ["N", 0.6667, 0.6667, 0.1269], ["N", 0.8333, 1.0, 0.1269], ["N", 0.6667, 0.1667, 0.1269], ["N", 0.8333, 0.5, 0.1269], ["N", 0.0, 0.8333, 0.1269], ["N", 1.0, 0.3333, 0.1269], ["Ga", 0.1667, 0.6667, 0.1695], ["Ga", 0.3333, 1.0, 0.1695], ["Ga", 0.1667, 0.1667, 0.1695], ["Ga", 0.3333, 0.5, 0.1695], ["Ga", 0.5, 0.8333, 0.1695], ["Ga", 0.5, 0.3333, 0.1695], ["Ga", 0.6667, 0.6667, 0.1695], ["Ga", 0.8333, 1.0, 0.1695], ["Ga", 0.6667, 0.1667, 0.1695], ["Ga", 0.8333, 0.5, 0.1695], ["Ga", 0.0, 0.8333, 0.1695], ["Ga", 1.0, 0.3333, 0.1695], ["N", 0.0, 0.5, 0.1834], ["N", 0.1667, 0.8333, 0.1834], ["N", 0.0, 0.0, 0.1834], ["N", 0.1667, 0.3333, 0.1834], ["N", 0.3333, 0.6667, 0.1834], ["N", 0.3333, 0.1667, 0.1834], ["N", 0.5, 0.5, 0.1834], ["N", 0.6667, 0.8333, 0.1834], ["N", 0.5, 0.0, 0.1834], ["N", 0.6667, 0.3333, 0.1834], ["N", 0.8333, 0.6667, 0.1834], ["N", 0.8333, 0.1667, 0.1834], ["Ga", 0.0, 0.5, 0.226], ["Ga", 0.1667, 0.8333, 0.226], ["Ga", 0.0, 0.0, 0.226], ["Ga", 0.1667, 0.3333, 0.226], ["Ga", 0.3333, 0.6667, 0.226], ["Ga", 0.3333, 0.1667, 0.226], ["Ga", 0.5, 0.5, 0.226], ["Ga", 0.6667, 0.8333, 0.226], ["Ga", 0.5, 0.0, 0.226], ["Ga", 0.6667, 0.3333, 0.226], ["Ga", 0.8333, 0.6667, 0.226], ["Ga", 0.8333, 0.1667, 0.226], ["N", 0.1667, 0.6667, 0.2399], ["N", 0.3333, 1.0, 0.2399], ["N", 0.1667, 0.1667, 0.2399], ["N", 0.3333, 0.5, 0.2399], ["N", 0.5, 0.8333, 0.2399], ["N", 0.5, 0.3333, 0.2399], ["N", 0.6667, 0.6667, 0.2399], ["N", 0.8333, 1.0, 0.2399], ["N", 0.6667, 0.1667, 0.2399], ["N", 0.8333, 0.5, 0.2399], ["N", 0.0, 0.8333, 0.2399], ["N", 1.0, 0.3333, 0.2399], ["H", 0.3333, 1.0, 0.2621], ["H", 0.1667, 0.1667, 0.2621], ["H", 0.3333, 0.5, 0.2621], ["H", 0.5, 0.8333, 0.2621], ["H", 0.6667, 0.6667, 0.2621], ["H", 0.6667, 0.1667, 0.2621], ["H", 0.8333, 0.5, 0.2621], ["H", 0.0, 0.8333, 0.2621], ["H", 1.0, 0.3333, 0.2621], ["O", 0.0782, 0.8225, 0.7014], ["Tm", 0.4995, 0.0702, 0.8706], ["O", 0.7001, 0.2098, 0.7106], ["Tm", 0.298, 0.8535, 0.6828], ["O", 0.1797, 0.637, 0.6994], ["Tm", 0.9916, 0.6243, 0.6757], ["O", 0.9499, 0.0749, 0.8978], ["O", 0.2555, 0.1902, 0.7455], ["O", 0.3597, 0.2009, 0.9628], ["O", 0.9756, 0.8091, 0.8521], ["O", 0.14, 0.359, 0.7049], ["O", 0.4791, 0.4321, 0.7987], ["Tm", 0.1573, 0.9751, 0.7368], ["O", 0.8492, 0.521, 0.7829], ["O", 0.1517, 0.8059, 0.6483], ["O", 0.6549, 0.7404, 0.859], ["Tm", 0.7829, 0.6545, 0.876], ["Tm", 0.1969, 0.4967, 0.668], ["O", 0.5681, 0.8629, 0.9056], ["O", 0.8018, 0.7872, 0.7901], ["O", 0.8015, 0.1646, 0.9577], ["Tm", 0.9304, 0.8729, 0.6825], ["O", 0.0799, 0.3075, 0.8013], ["O", 0.7347, 0.1489, 0.8867], ["O", 0.4479, 0.9727, 0.7871], ["Tm", 0.9144, 0.0556, 0.9427], ["O", 0.2721, 0.9649, 0.8809], ["O", 0.4875, 0.1763, 0.8338], ["La", 0.2776, 0.0105, 0.9333], ["O", 0.7813, 0.2633, 0.8143], ["O", 0.5206, 0.1492, 0.9158], ["O", 0.008, 0.0292, 0.7163], ["O", 0.6568, 0.3685, 0.6508], ["Tm", 0.6663, 0.0324, 0.8079], ["La", 0.9816, 0.0539, 0.7922], ["Tm", 0.5359, 0.1988, 0.6783], ["O", 0.9983, 0.9436, 0.9623], ["O", 0.3309, 0.6358, 0.9565], ["Tm", 0.3024, 0.0246, 0.8076], ["O", 0.1402, 0.7946, 0.9599], ["La", 0.5733, 0.8168, 0.6676], ["Tm", 0.6059, 0.0247, 0.9351], ["O", 0.487, 0.8483, 0.7076], ["O", 0.6845, 0.8849, 0.961], ["O", 0.5416, 0.9214, 0.847], ["O", 0.5603, 0.8011, 0.7902], ["Tm", 0.9329, 0.7149, 0.8071], ["O", 0.3592, 0.0306, 0.7111], ["Tm", 0.1576, 0.635, 0.932], ["Tm", 0.1248, 0.7339, 0.8653], ["Tm", 0.4517, 0.3794, 0.7507], ["O", 0.9645, 0.3931, 0.7461], ["O", 0.9965, 0.6817, 0.9067], ["Tm", 0.2725, 0.3666, 0.8214], ["O", 0.5812, 0.2779, 0.7638], ["O", 0.8473, 0.0489, 0.8326], ["O", 0.7719, 0.7679, 0.9158], ["La", 0.8179, 0.3557, 0.923], ["O", 0.6574, 0.5501, 0.7363], ["O", 0.0186, 0.5347, 0.8382], ["O", 0.4389, 0.9605, 0.9624], ["O", 0.0173, 0.4778, 0.6482], ["La", 0.2167, 0.3689, 0.9144], ["O", 0.6716, 0.3563, 0.9605], ["O", 0.2664, 0.7028, 0.8918], ["O", 0.1927, 0.1369, 0.821], ["O", 0.8466, 0.6826, 0.6525], ["Tm", 0.9893, 0.4425, 0.7938], ["O", 0.5253, 0.5779, 0.6511], ["La", 0.1316, 0.0704, 0.8695], ["O", 0.3439, 0.1465, 0.6519], ["O", 0.704, 0.4745, 0.9052], ["La", 0.9529, 0.3046, 0.8567], ["La", 0.5383, 0.0448, 0.742], ["O", 0.2935, 0.2123, 0.9069], ["Tm", 0.6048, 0.6548, 0.8161], ["O", 0.7739, 0.0565, 0.7621], ["La", 0.8844, 0.6939, 0.9454], ["Tm", 0.6446, 0.36, 0.8094], ["Tm", 0.513, 0.3478, 0.9303], ["La", 0.9044, 0.1938, 0.722], ["O", 0.1693, 0.3125, 0.8629], ["O", 0.2302, 0.8279, 0.8253], ["O", 0.5407, 0.5224, 0.9598], ["Tm", 0.2024, 0.5325, 0.7372], ["O", 0.475, 0.3371, 0.7001], ["O", 0.4379, 0.5486, 0.9019], ["O", 0.8173, 0.5103, 0.6993], ["O", 0.0942, 0.2506, 0.9595], ["Tm", 0.7717, 0.4262, 0.7409], ["La", 0.2343, 0.2154, 0.6881], ["Tm", 0.6501, 0.5372, 0.6848], ["O", 0.7161, 0.77, 0.6955], ["O", 0.209, 0.3333, 0.6473], ["Tm", 0.5552, 0.6955, 0.935], ["O", 0.5098, 0.0037, 0.6531], ["O", 0.0402, 0.4261, 0.9056], ["Tm", 0.3514, 0.7495, 0.8042], ["O", 0.3436, 0.6977, 0.6493], ["O", 0.9753, 0.5096, 0.9599], ["O", 0.7321, 0.5624, 0.8322], ["O", 0.3797, 0.5965, 0.8303], ["La", 0.6371, 0.7458, 0.7467], ["O", 0.101, 0.913, 0.7807], ["Tm", 0.7472, 0.9561, 0.8744], ["O", 0.9757, 0.0211, 0.6501], ["O", 0.4033, 0.5512, 0.7432], ["O", 0.1871, 0.6156, 0.7771], ["Tm", 0.4382, 0.7004, 0.8722]]}, "definitions": "The barrier for holes is the channel's valence edge less the insulator's, and that for electrons is the insulator's conduction edge less the channel's. By our own rule, the glass's valence edge passes over one filled level for every 20 anions, which in oxides usually puts it 0.2 to 0.7 eV under the highest, and with nitrogen can put it further. Its conduction edge passes over up to as many empty levels that are spread over fewer than ten atoms.", "run_times": ["r²SCAN and HSE06 on the channel's crystal in our DFT code (4 atoms): 11 s on 16 vCPUs (Intel Xeon).", "melt, quench and vibrations of the glass with PET-MAD, 6 runs (100 atoms): 1,461 to 2,116 s each on 4 vCPUs (AMD EPYC).", "r²SCAN relaxation of the glass in our DFT code, 6 runs (100 atoms): 151 to 669 s each on 16 vCPUs (AMD EPYC, Intel Xeon).", "levels of the glass in our DFT code, once with HSE06 and twice with dielectric-dependent PBE0, 6 runs (100 atoms): 406 to 1,435 s each on 16 vCPUs (Intel Xeon).", "melt and quench of the insulator on the channel with PET-MAD, 10 runs (277 atoms): 900 to 4,886 s each on 16 vCPUs (AMD EPYC).", "r²SCAN relaxation of the stack in our DFT code, 10 runs (367 atoms): 491 to 1,973 s each on 16 vCPUs (AMD EPYC, Intel Xeon)."]}